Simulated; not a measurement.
{"formula": "Mg14CrVO16", "space_group": "Pmmm", "property": "refractive index and optical absorption", "method": {"name": "r²SCAN+U by independent particles, moved to HSE06's gap, without excitons, local fields, phonons or spin–orbit coupling", "program": "dft", "known_error": "We have no test on magnets, and in our tests on 54 other crystals with direct gaps over 1.2 eV, it missed the refractive index measured below the gap by 3% on average."}, "notes": ["HSE06 can hold up moments and open a false gap in a compound that is really a metal, as many with one d electron or a mixed valence are.", "The onsets share the error of HSE06's gap. In our tests on 44 magnetic insulators of 3d metals, HSE06 missed the measured gap, mostly an edge of absorption, by 0.7 eV on average, and was usually too wide.", "The remaining notes are on the crystal's structure and ground state.", "In our tests on oxides, the gap in r²SCAN with a U missed measured ones by 0.5 eV on average, and was about as often too wide as too narrow.", "r²SCAN+U can choose the wrong magnetic order, or give one to a crystal that really has none."], "caution": "Some of these results are doubtful; see the notes after them.", "structure": {"cell": {"a": 4.22, "b": 8.384, "c": 8.556}, "sites": [["Mg", "1a", 0, 0, 0], ["Mg", "1c", 0, 0, 0.5], ["Mg", "2o", 0.5, 0.2502, 0], ["Mg", "2p", 0.5, 0.2493, 0.5], ["Mg", "2s", 0.5, 0, 0.2501], ["Mg", "2t", 0.5, 0.5, 0.252], ["Mg", "4u", 0, 0.2507, 0.2517], ["Cr", "1e", 0, 0.5, 0], ["V", "1g", 0, 0.5, 0.5], ["O", "1b", 0.5, 0, 0], ["O", "1d", 0.5, 0, 0.5], ["O", "1f", 0.5, 0.5, 0], ["O", "1h", 0.5, 0.5, 0.5], ["O", "2m", 0, 0.2508, 0], ["O", "2n", 0, 0.2432, 0.5], ["O", "2q", 0, 0, 0.248], ["O", "2r", 0, 0.5, 0.2574], ["O", "4v", 0.5, 0.2503, 0.2496]], "relaxed_in": "r²SCAN+U (U = 1 eV on Cr and 1 eV on V)", "starting_structure": "a calculated one from the Materials Project"}, "values": {"refractive_index_at_long_wavelengths": 1.74, "electronic_permittivity": 3.04, "refractive_index_at_589_nm": 1.77, "refractive_index_at_589_nm_by_polarisation": {"along a": 1.78, "along b": 1.74, "along c": 1.78}, "birefringence_at_long_wavelengths": 0.029, "birefringence_at_589_nm": 0.038, "abbe_number": null, "onset_of_direct_absorption_at_1_per_μm_eV": 2.81, "onset_above_band_gap_eV": 0.36, "onset_of_direct_absorption_at_10_per_μm_eV": 5.18, "direct_absorption_at_589_nm_per_μm": 0, "efficiency_of_an_ideal_solar_cell_0.5_μm_thick_by_direct_absorption_percent": 3.1}, "ground_state": {"method": "r²SCAN+U", "program": "dft", "energy_above_hull_meV_per_atom": 46, "magnetic_order": "antiferromagnetic"}, "notes_on_the_results": {"notes": ["Every transition is moved up by 1.44 eV, which makes the least direct gap 2.79 eV, as in HSE06. The band gap in HSE06 is 2.44 eV, and without phonons nothing is absorbed between the two. The calculated cell, of 64 atoms, is nearly 32 copies of a smaller one, whose bands it folds together, so the least direct gap here may be an indirect gap of that smaller cell.", "The transition across r²SCAN+U's least direct gap is forbidden or nearly so: its Kane energy 2|p|²/m is under 0.01 eV. No transition at that point up to 3.0 eV higher has a mean Kane energy of 1 eV.", "Some polarisation reaches 1 per μm at 2.79 eV, but from 3.62 to 4.46 eV none does, and only at 6.80 eV do they all. By axis, it is first reached at 2.79 eV along a, 6.80 eV along b and 2.84 eV along c. In between, the strongest absorption falls back to 0.01 per μm, at 3.15 eV.", "Up to 10 eV, the mean ε₂, smoothed by 0.1 eV, has peaks of 0.60 at 5.3 eV, 0.57 at 5.9 eV and 0.57 at 6.3 eV.", "The mean index rises by 0.0235 from 656 to 486 nm, for an Abbe number of 32.6, which doesn't count, since with phonons the crystal would absorb some of that light across its indirect gap.", "Sunlight (AM1.5G) offers 6.9 mA/cm² above the band gap of 2.44 eV, of which a film 500 nm thick on a mirror, with no reflection at its front, absorbs 1.6 by direct transitions. With only the radiative loss of a perfect absorber with that gap, a film's efficiency would be 3.1%. That is as uncertain as the absorption near the edge.", "The shift exceeds the gap that it corrects, so the strength of the absorption near the edge is uncertain. Where that absorption is strong, the index is uncertain too, even at long wavelengths. In a magnet one shift for all transitions is crude, and those within an ion's own shell, which colour many such crystals, are missing.", "A weaker band lies below the main absorption, and the onset at 1 per μm may be either's.", "The remaining notes are on the crystal's structure and ground state.", "The lowest calculated mixture of competing phases rests on the fitted energy of Cr, with which that metal's compounds are usually off by 0.1 eV for each of its atoms, and seldom by over 0.3. Alloys and other metal-rich compounds of Cr are left out in r²SCAN+U, and one of them might lower the mixture."]}, "run_times": {"this_property": ["HSE06 single point with band energies (64 atoms, 12 k-points, bands at 3 k-points, spin-polarised): 68 s on 32 vCPUs (AMD EPYC).", "r²SCAN+U single point with independent-particle optics (64 atoms, 72 k-points, 36-point k-mesh for the optics, 433 bands, k·p interpolation between the k-points, spin-polarised): 3.2 min on 16 vCPUs (AMD EPYC).", "r²SCAN+U single point with independent-particle optics (64 atoms, 72 k-points, 1 k-point for the optics, 96 empty bands, spin-polarised): 84 s on 16 vCPUs (AMD EPYC).", "Together these used 1.8 vCPU-hours."]}}